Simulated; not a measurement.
{"formula": "Y4CoPt3", "space_group": "Pmm2", "property": "magnetocrystalline anisotropy and orbital moments", "method": {"name": "r²SCAN with spin–orbit coupling, in the projected form, by second variation, summed by tetrahedra", "program": "dft", "known_error": "On 20 ferromagnetic metals in our tests, given their measured structures and orders, it had the measured easy direction for 16 and the anisotropy constant within a factor of two for 10, but another order can reverse its sign. r²SCAN has no unique form for spins that can tilt. On 60 random magnets with small cells, in the DFT code but with smearing, older PAW data and coarser k-meshes, the spin–orbit part in its multicollinear form, which we trust less, differed from the projected form's by a median of 21%, and had the other sign for 6. In the projected form, second variation came within 10% of self-consistent runs for 56 of the 58 of those that had both."}, "notes": ["With so heavy an element, second variation can be a third off a self-consistent result.", "The anisotropy is for 0 K, and includes the dipolar energy. We haven't tested the orbital moments against measurements.", "An element's sites are numbered as they come in the structure.", "The remaining notes are on the crystal's structure and ground state.", "r²SCAN puts the magnetic metals Cr, Fe and Co too low in energy beside many of their compounds, so one that has been made can seem unstable, most of all where that element is among its competing phases.", "r²SCAN can give a metal moments that are too large, or that the real one lacks, and can choose the wrong order."], "structure": {"cell": {"a": 3.862, "b": 4.258, "c": 10.744}, "sites": [["Y", "1a", 0, 0, 0], ["Y", "1b", 0, 0.5, 0.2841], ["Y", "1c", 0.5, 0, 0.5037], ["Y", "1d", 0.5, 0.5, 0.782], ["Pt", "1a", 0, 0, 0.7302], ["Pt", "1b", 0, 0.5, 0.5541], ["Pt", "1c", 0.5, 0, 0.2178], ["Co", "1d", 0.5, 0.5, 0.0748]], "relaxed_in": "r²SCAN", "starting_structure": "a guess, made by putting other elements into a known structure and scaling its cell"}, "values": {"anisotropy_constant_MJ_per_m3": 0.38, "anisotropy_energy_meV_per_magnetic_atom": 0.42, "easy_axis": "b", "hard_axis": "a", "direction_is_clear_of_the_k_point_error": true, "spin_magnetisation_T": 0.09, "orbital_moments_μB": {"spins along b": {"Y1": 0.002, "Y2": -0.003, "Y3": 0.004, "Pt3": 0.01, "Co": 0.061}, "spins along c": {"Y1": -0.002, "Y2": 0.014, "Y3": 0.014, "Pt3": 0.014, "Co": 0.084}}}, "ground_state": {"method": "r²SCAN", "program": "dft", "energy_above_hull_meV_per_atom": 61, "magnetic_order": "ferromagnetic"}, "notes_on_the_results": {"notes": ["Spin–orbit coupling is added to the collinear state by second variation. In r²SCAN the spin moments within atomic spheres are Y1 −0.12, Y2 −0.05, Y3 0.04, Pt3 0.04, Co 1.70 μB.", "The easiest direction is b. Spins along c cost 0.42 meV per magnetic atom more, and along a, the hardest, 1.79. The barrier between the first two is K = 0.381 MJ/m³, to within about 0.156 from the k-points and how they are summed.", "In meV per magnetic atom, the energy along c less that along b is made of +0.390 from spin–orbit coupling in second variation with smearing, +0.025 from removing the smearing and +0.005 from the dipolar fields between the atoms (without a sample's shape). Half the change in each element's spin–orbit energy is Y +0.068, Pt +0.447, Co −0.207. That splits what two elements cause together equally between them, and would add up to the first part if second order were exact.", "Orbital moments are means over a site's atoms, projected on orthogonalised (Löwdin) atomic orbitals, in second variation, and positive where parallel to the atom's spin.", "The anisotropy field 2|K|/M would be 11.1 T and the hardness 8.05, but no field, magnetic hardness or energy product is given as a value where μ₀M is under 0.2 T.", "The dipolar part is summed over the spin density of the run without spin–orbit coupling. It leaves out each atom's field on itself, taking an atom to be all the points that lie nearest to it. With touching spheres as the atoms, it would be +0.01 meV per magnetic atom, in place of +0.00.", "In its projected form, r²SCAN sees the spin density only along the direction that is being tested, so a tilt of the spins away from that direction has no exchange field.", "The finest k-mesh has 8,748 points. The directions' energies are summed on it by tetrahedra, which have no smearing but converge more slowly with the k-mesh. The density, the spin and orbital moments and the elements' shares have a Gaussian smearing of 0.1 eV. The PAW data and the cutoff, of 627 eV, are the defaults of the DFT code."]}, "run_times": {"this_property": ["r²SCAN single point (8 atoms, 324 k-points, spin-polarised): 63 s on 8 vCPUs (Intel Xeon).", "NumPy and SciPy, dipolar sum over the spin density: 4 s on 8 vCPUs (Intel Xeon).", "r²SCAN single point with force-theorem magnetic anisotropy, continued from the converged state, 2 runs (8 atoms, 324 k-points, spin-polarised): 5.2 min (2,592-point k-mesh for the non-self-consistent bands) and 18 min (8,748-point k-mesh for the non-self-consistent bands) on 8 vCPUs (Intel Xeon).", "Together these used 3.3 vCPU-hours."]}}